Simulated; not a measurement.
{"formula": "Y5Bi2", "space_group": "C2/c", "property": "relaxed structure and formation energy", "method": {"name": "r²SCAN+rVV10", "program": "dft", "known_error": "On compounds with a large volume per atom in our tests, it missed measured formation enthalpies by 0.06 eV per atom and volumes by 1.7% on average. Its competing phases and elements may have used any of our builds. Put on one zero, their energies agreed within 0.13 meV per atom in nine of ten, but about one magnetic run in fifty ended in another state."}, "notes": ["A learned potential took the relaxation's first steps, and DFT finished it. No distortion of lower symmetry was looked for, except any that an order of spins or orbitals brings, so the crystal may be unstable against one.", "The hull is built from a list of measured and predicted phases of these elements, in the same method. Most of those were relaxed by a learned potential and then loosely by DFT, which in a few left the potential's cell as it was.", "In our tests the cohesive energies of 22 transition metals missed by 0.4 eV per atom on average, and a compound carries its elements' errors in proportion.", "Without spin–orbit coupling, which lowers free atoms of Tl, Pb, Bi and Po, the cohesive energy is too high.", "The states at the Fermi level are averaged over about 0.1 eV.", "A label such as Y1 counts that element's sites, in the structure's order.", "The formation energy is relative to hcp Y (ferromagnetic in r²SCAN+rVV10, unlike the real metal; the moments lower that metal by about 40 meV per Y atom) and rhombohedral Bi.", "Our list of phases has no other structure of this formula, so none was compared.", "r²SCAN+rVV10 can give a metal moments that are too large, or that the real one lacks, and can choose the wrong order."], "structure": {"cell": {"a": 16.248, "b": 6.476, "c": 8.266, "beta": 96.14}, "sites": [["Y", "4e", 0, 0.1599, 0.25], ["Y", "8f", 0.0981, 0.3748, 0.9337], ["Y", "8f", 0.2255, 0.1038, 0.3106], ["Bi", "8f", 0.1016, 0.1686, 0.5846]], "relaxed_in": "r²SCAN+rVV10", "before_relaxation": {"source": "a calculated one from the Alexandria database", "space_group": "C2/c", "cell": {"a": 16.498, "b": 6.532, "c": 8.213, "beta": 96.21}, "sites": [["Y", "4e", 0, 0.1626, 0.25], ["Y", "8f", 0.099, 0.3788, 0.9354], ["Y", "8f", 0.2264, 0.1105, 0.3081], ["Bi", "8f", 0.1019, 0.1657, 0.5859]]}}, "values": {"formation_energy_eV_per_atom": -0.595, "energy_above_hull_meV_per_atom": 82, "cohesive_energy_eV_per_atom": 4.43, "band_gap_eV": 0.0, "states_at_fermi_level_per_eV_per_atom": 0.53, "unenhanced_sommerfeld_coefficient_mJ_per_K2_per_mol_of_atoms": 1.24, "density_g_per_cm3": 6.62, "volume_Å3_per_atom": 30.88, "magnetic_order": "ferromagnetic", "kind_of_order_is_decided_in_this_method": true, "net_moment_μB_per_formula_unit": 2.7, "formation_energy_with_spin_orbit_eV_per_atom": -0.575, "band_gap_with_spin_orbit_eV": 0.0, "states_at_fermi_level_with_spin_orbit_per_eV_per_atom": 0.53, "dimensions_of_bonding": 3, "is_polar": false, "nearest_neighbours_Å": {"Y–Bi": 3.07}, "neighbours": {"Y1": "4 Bi (2 at 3.07 and 2 at 3.10 Å) and 6 Y (2 at 3.49 and 4 at 3.66 Å)", "Y2": "4 Bi at 3.19 to 3.73 Å and 10 Y at 3.49 to 4.16 Å", "Y3": "3 Bi (1 at 3.14 and 2 at 3.21 Å) and 8 Y at 3.51 to 3.96 Å", "Bi": "9 Y at 3.07 to 3.73 Å"}, "lowest_mixture_of_other_formulas": [{"formula": "Y5Bi3", "space_group": "Pnma", "share_of_atoms": 0.762, "formation_energy_eV_per_atom": -0.889, "structure_is_from": "the Materials Project"}, {"formula": "Y", "share_of_atoms": 0.238}], "energy_above_that_mixture_meV_per_atom": 82}, "notes_on_the_results": {"notes": ["The values with spin–orbit coupling rest on a further run, with no atom moved and the spins started along c. All the others leave it out. In our tests on four compounds of Pb, formation energies lay 0.12 eV per atom below measured enthalpies on average without the coupling, and 0.03 below with it. The coupling's change in the states at the Fermi level is only rough, above all near a band's edge, since its tetrahedra aren't corrected for the bands' curvature."]}, "run_times": {"relaxation_and_ground_state": ["The learned potential PET-MAD, first guess at the structure, which DFT may not use (14 atoms): 12 s on 4 vCPUs (AMD EPYC).", "r²SCAN+rVV10 single point, 23 runs: from 8 s (14 atoms, 96 k-points, light settings) to 1.7 min (28 atoms, 48 k-points, spin-polarised, light settings) on 16 vCPUs, summing to 20 min.", "r²SCAN+rVV10 relaxation, 3 runs (14 atoms, 100 k-points, spin-polarised): from 31 s (5 steps) to 4.7 min (6 steps) on 16 vCPUs, summing to 6.2 min.", "r²SCAN+rVV10 single point with band energies (14 atoms, 216 k-points, bands at 154 k-points, spin-polarised): 48 s on 16 vCPUs (AMD EPYC).", "r²SCAN+rVV10 single point with density of states (14 atoms, 50 k-points, 400-point k-mesh for the density of states, spin-polarised): 41 s on 16 vCPUs (Intel Xeon).", "r²SCAN+rVV10+SOC single point with density of states (14 atoms, 50 k-points, 400-point k-mesh for the density of states): 2.7 min on 16 vCPUs (Intel Xeon).", "Together these used 8.2 vCPU-hours."]}}